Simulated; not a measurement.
{"formula": "TlGeCl2F", "space_group": "P2_1/m", "property": "effective masses", "method": {"name": "r²SCAN+rVV10 without spin–orbit coupling or phonons, as the bare bands' conductivity masses, averaged over each edge's carriers at 300 K", "program": "The DFT code and BoltzTraP2 26.3.1", "known_error": "Without spin–orbit coupling, masses in compounds of Tl, Pb, Bi, Po or At can be far off, and in our tests on two lead chalcogenides were about four times the measured ones or more."}, "notes": ["A carrier's mass is the harmonic mean over directions.", "The distance to the next band is the least at one k-point, among the states within 0.1 eV of the edge.", "Spin–orbit coupling on its heavy atoms can change the masses markedly.", "Coordinates of k are in the reciprocal axes of the conventional cell.", "The remaining notes are on the crystal's structure and ground state.", "Without spin–orbit coupling, the gap in r²SCAN+rVV10 of a halide of Tl or Pb is typically about 10% too narrow.", "With spin–orbit coupling a gap in r²SCAN+rVV10 is usually too narrow, so it needn't be nearer the real one than the gap without."], "structure": {"cell": {"a": 5.156, "b": 7.414, "c": 7.767, "beta": 112.08}, "sites": [["Tl", "2e", 0.1407, 0.25, 0.2996], ["Ge", "2e", 0.5051, 0.25, 0.9154], ["Cl", "4f", 0.3608, 0.0173, 0.6914], ["F", "2e", 0.1742, 0.25, 0.9463]], "relaxed_in": "r²SCAN+rVV10", "starting_structure": "a calculated one, made by putting other elements into a structure from the Materials Project or the Crystallography Open Database and relaxing it with the learned potential PET-OMat"}, "values": {"electron_mass_mₑ": 0.66, "electron_masses_by_direction_mₑ": {"along b": 0.37, "at 7° from c": 0.71, "at 7° from the normal to the bc plane": 2.2}, "electron_density_of_states_mass_mₑ": 1.1, "effective_density_of_conduction_states_at_300_K_per_cm3": 3.1e+19, "conduction_bottom_at": "near k = (0.42, 0, −0.52)", "distance_to_the_next_conduction_band_eV": 0.58, "hole_mass_mₑ": 2.9, "hole_masses_by_direction_mₑ": {"at 7° from [101]": 1.8, "along b": 4.0, "at 17° from [10−1]": 4.4}, "hole_density_of_states_mass_mₑ": 4.9, "effective_density_of_valence_states_at_300_K_per_cm3": 2.8e+20, "valence_top_at": "near k = (0.5, 0.21, −0.5)", "distance_to_the_next_valence_band_eV": 0.16}, "ground_state": {"method": "r²SCAN+rVV10", "program": "dft", "energy_above_hull_meV_per_atom": 65, "magnetic_order": "none"}, "run_times": {"this_property": ["r²SCAN+rVV10 single point with band energies, 6 runs (10 atoms, 45 k-points): from 7 s (bands at 65 k-points) to 20 s (bands at 320 k-points) on 16 vCPUs (Intel Xeon), summing to 61 s.", "r²SCAN+rVV10 single point with band energies (10 atoms, 45 k-points, bands at 2 k-points): 8 s on 4 vCPUs (Intel Xeon).", "BoltzTraP2, band interpolation and Boltzmann transport (10 atoms, 4 bands, 739 irreducible k-points): 25 s on 4 vCPUs (Intel Xeon).", "Together these used 18 vCPU-minutes."]}}